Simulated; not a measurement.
{"formula": "Ag2Al2Se3S", "space_group": "C2", "property": "Seebeck coefficient against doping and temperature", "of": {"carriers": "holes"}, "method": {"name": "Boltzmann equation at a constant relaxation time, on HSE06's bands with spin–orbit coupling, as our own script fitted them to its levels and r²SCAN's", "program": "The DFT code and BoltzTraP2 26.3.1"}, "notes": ["BoltzTraP2 interpolated the bands from 506 k-points that symmetry leaves distinct, and misses further points near the edges by about 1 meV.", "Each mass is that of one parabolic band with as many holes and the same conductivity or Seebeck coefficient.", "The values without an axis are for grains of all orientations side by side. In so low a symmetry the axes are the conductivity's principal ones, which are found anew at each doping and temperature.", "While one sign of carrier conducts, the coefficient depends on how the relaxation time changes with energy, and not on its length. The second set of values has scattering in proportion to the density of states, which in doped crystals missed measurements by more, nearly always falling short, and sometimes had the wrong sign.", "Doping only moves the Fermi level in the static crystal's bands, which is crude at 10²¹ per cm³. Phonon drag and polarons are left out, and whether the crystal can be so doped or so heated isn't calculated.", "The remaining notes are on the crystal's structure and ground state.", "r²SCAN puts Cu's and Ag's filled d levels too high, so such a compound's gap is typically 0.6 to 1.1 eV too narrow, and can close."], "caution": "Some of these results are doubtful; see the notes after them.", "structure": {"cell": {"a": 12.223, "b": 5.982, "c": 5.883, "beta": 118.28}, "sites": [["Ag", "4c", 0.1158, 0, 0.8415], ["Al", "4c", 0.1233, 0.489, 0.3775], ["Se", "2a", 0, 0.7069, 0], ["Se", "4c", 0.2539, 0.7348, 0.7204], ["S", "2b", 0, 0.296, 0.5]], "relaxed_in": "r²SCAN", "starting_structure": "a calculated one from the Open Quantum Materials Database"}, "values": {"net_doping_per_cm3": [1e+18, 1e+19, 1e+20, 1e+21], "seebeck_coefficient_microvolt_per_K": {"300 K": [583, 389, 226, 110], "600 K": [733, 535, 341, 163], "900 K": [783, 584, 387, 194]}, "seebeck_coefficient_with_scattering_by_density_of_states_microvolt_per_K": {"300 K": [444, 250, 82, 19], "600 K": [598, 401, 211, 72], "900 K": [685, 487, 293, 126]}, "seebeck_coefficient_by_axis_microvolt_per_K": {"best conducting": {"300 K": [549, 355, 192, 97], "600 K": [706, 509, 317, 157], "900 K": [774, 576, 380, 196]}, "second": {"300 K": [611, 416, 246, 112], "600 K": [742, 544, 348, 164], "900 K": [785, 586, 388, 194]}, "third": {"300 K": [640, 446, 277, 127], "600 K": [764, 565, 368, 170], "900 K": [791, 593, 394, 193]}}, "conductivity_over_relaxation_time_1e18_per_ohm_m_s": {"300 K": [0.027, 0.26, 2.4, 17], "600 K": [0.016, 0.16, 1.6, 13], "900 K": [0.012, 0.12, 1.2, 11]}, "conductivity_over_relaxation_time_by_axis_1e18_per_ohm_m_s": {"best conducting": {"300 K": [0.043, 0.42, 3.4, 19], "600 K": [0.02, 0.2, 1.9, 15], "900 K": [0.014, 0.14, 1.3, 12]}, "second": {"300 K": [0.023, 0.23, 2.2, 18], "600 K": [0.017, 0.17, 1.6, 14], "900 K": [0.013, 0.13, 1.2, 11]}, "third": {"300 K": [0.014, 0.14, 1.4, 13], "600 K": [0.012, 0.12, 1.2, 11], "900 K": [0.01, 0.1, 1.0, 8.9]}}, "fermi_level_below_the_valence_band_top_eV": {"300 K": [-0.1, -0.04, 0.03, 0.12], "600 K": [-0.29, -0.17, -0.05, 0.09], "900 K": [-0.51, -0.34, -0.16, 0.04]}, "conductivity_mass_in_electron_masses": {"300 K": [1.1, 1.1, 1.2, 1.7], "600 K": [1.7, 1.7, 1.8, 2.1], "900 K": [2.3, 2.3, 2.4, 2.7]}, "seebeck_mass_in_electron_masses": {"300 K": [2.0, 2.1, 2.6, 4.0], "600 K": [3.2, 3.2, 3.3, 3.5], "900 K": [3.1, 3.1, 3.1, 3.0]}, "highest_power_factor_over_relaxation_time_1e10_W_per_m_K2_s": {"300 K": 21, "600 K": 35, "900 K": 40}, "doping_at_that_power_factor_per_cm3": {"300 K": 8e+20, "600 K": 9e+20, "900 K": 1e+21}, "seebeck_coefficient_at_that_power_factor_microvolt_per_K": {"300 K": 122, "600 K": 172, "900 K": 194}, "gap_of_these_bands_eV": 2.47}, "ground_state": {"method": "r²SCAN", "program": "dft", "energy_above_hull_meV_per_atom": 3, "magnetic_order": "none"}, "notes_on_the_results": {"notes": ["The bands are r²SCAN's, corrected by a fit to HSE06's own levels at 41 k-points. Near the edges the fit misses a point that is left out of it by about 3 meV, on average.", "The bands have a gap of 2.47 eV, against a gap of 1.94 eV in r²SCAN with spin–orbit coupling.", "Within 0.3 eV of their top, the valence bands have maxima at Γ (one valley), at a point near k = (0, 0.61, 0) (2 valleys, with one spin, 0.06 eV lower), at a point near k = (0, 0.61, 0) (2 valleys, with one spin, 0.08 eV lower), at a point near k = (0.53, 0, −0.54) (2 valleys, with one spin, 0.12 eV lower) and further off at other points. Here k is in the reciprocal axes of the conventional cell. Valleys with a barrier of under 15 meV between them count as one. Where the coupling parts the spins, a valley that is named for a point may lie beside it.", "The highest power factor is sought among the dopings of 10¹⁷ to 10²¹ per cm³ that give the coefficient the carriers' own sign, and leave the Fermi level within 0.5 eV of the gap. At 900 K it is still rising at one of those limits."], "on_the_method": {"known_error": "In our only tests with gaps over 1 eV in r²SCAN, on three oxides and TiCoSb, whose gaps reach 2.2 eV, it fell short of all 14 measured coefficients, typically by a third."}}, "run_times": {"this_property": ["r²SCAN+SOC single point with band energies, 9 runs (8 atoms, 60 k-points): from 11 s (bands at 9 k-points) to 43 s (bands at 121 k-points) on 16 vCPUs (AMD EPYC), summing to 3.9 min.", "Gaussian-process model of a hybrid's correction to the bands, 3 runs: 2 to 3 s each on 4 vCPUs (AMD EPYC), summing to 7 s.", "HSE06+SOC single point with band energies, 2 runs (8 atoms, 24 k-points, light settings): 2.5 min (bands at 14 k-points) and 3.9 min (bands at 18 k-points) on 16 vCPUs (AMD EPYC).", "BoltzTraP2, band interpolation and Boltzmann transport (8 atoms, 12 bands, 506 irreducible k-points): 24 s on 4 vCPUs (AMD EPYC).", "BoltzTraP2, band interpolation and search for valleys (8 atoms, 12 bands, 506 irreducible k-points): 19 s on 4 vCPUs (AMD EPYC).", "Together these used 2.8 vCPU-hours."]}}